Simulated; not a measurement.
{"formula": "Li3Ga(BO3)2", "space_group": "P-1", "property": "electric field gradients and quadrupole couplings", "method": {"name": "r²SCAN", "program": "dft", "known_error": "In our tests on 74 crystals, 83 quadrupole couplings of various elements lay typically 10% from the measured ones, and within 25% four times in five, though small ones can be far off."}, "notes": ["The gradients are for atoms at rest. Vzz is the tensor's principal value of largest size. A coupling is the size of eQVzz/h, for the isotope's tabulated quadrupole moment Q (Stone, IAEA, INDC(NDS)-0833, 2021). A site's number counts its element's sites in the structure's order.", "The remaining notes are on the crystal's structure and ground state.", "The gap in r²SCAN is typically 20 to 30% too narrow, by our tests."], "caution": "Some of these results are doubtful; see the notes after them.", "structure": {"cell": {"a": 4.924, "b": 6.202, "c": 7.895, "alpha": 74.67, "beta": 90.84, "gamma": 90.46}, "sites": [["Li", "2i", 0.1761, 0.5335, 0.26], ["Li", "2i", 0.1659, 0.2425, 0.6085], ["Li", "2i", 0.3223, 0.4021, 0.9259], ["Ga", "2i", 0.3541, 0.0512, 0.2688], ["B", "2i", 0.1613, 0.8248, 0.9105], ["B", "2i", 0.3408, 0.6742, 0.5703], ["O", "2i", 0.1217, 0.1737, 0.0902], ["O", "2i", 0.2063, 0.5111, 0.6832], ["O", "2i", 0.2236, 0.7833, 0.4078], ["O", "2i", 0.2995, 0.6684, 0.0305], ["O", "2i", 0.2895, 0.9857, 0.778], ["O", "2i", 0.3894, 0.2661, 0.3985]], "relaxed_in": "r²SCAN", "starting_structure": "a calculated one from the Materials Project"}, "values": {"sites": {"Li1": {"Vzz_1e21_V_per_m2": -0.22, "asymmetry": 0.63, "isotope": "7Li", "quadrupole_coupling_size_MHz": 0.217, "highest_NQR_line_MHz": 0.115}, "Li2": {"Vzz_1e21_V_per_m2": -0.073, "asymmetry": 0.15, "isotope": "7Li", "quadrupole_coupling_size_MHz": 0.07, "highest_NQR_line_MHz": 0.035}, "Li3": {"Vzz_1e21_V_per_m2": 0.083, "asymmetry": 0.83, "isotope": "7Li", "quadrupole_coupling_size_MHz": 0.08, "highest_NQR_line_MHz": 0.044}, "Ga": {"Vzz_1e21_V_per_m2": -5.52, "asymmetry": 0.92, "Vzz_axis": "at 27° to its shortest bond (to O)", "isotope": "69Ga", "quadrupole_coupling_size_MHz": 22.8, "highest_NQR_line_MHz": 12.9}, "B1": {"Vzz_1e21_V_per_m2": 2.6, "asymmetry": 0.38, "isotope": "11B", "quadrupole_coupling_size_MHz": 2.55, "highest_NQR_line_MHz": 1.31}, "B2": {"Vzz_1e21_V_per_m2": 2.74, "asymmetry": 0.41, "isotope": "11B", "quadrupole_coupling_size_MHz": 2.69, "highest_NQR_line_MHz": 1.38}, "O1": {"Vzz_1e21_V_per_m2": 8.81, "asymmetry": 0.29, "isotope": "17O", "quadrupole_coupling_size_MHz": 5.45, "highest_NQR_line_MHz": 1.61}, "O2": {"Vzz_1e21_V_per_m2": -6.65, "asymmetry": 0.54, "isotope": "17O", "quadrupole_coupling_size_MHz": 4.12, "highest_NQR_line_MHz": 1.18}, "O3": {"Vzz_1e21_V_per_m2": 7.31, "asymmetry": 0.49, "isotope": "17O", "quadrupole_coupling_size_MHz": 4.53, "highest_NQR_line_MHz": 1.3}, "O4": {"Vzz_1e21_V_per_m2": -6.28, "asymmetry": 0.64, "isotope": "17O", "quadrupole_coupling_size_MHz": 3.89, "highest_NQR_line_MHz": 1.09}, "O5": {"Vzz_1e21_V_per_m2": 7.48, "asymmetry": 0.3, "isotope": "17O", "quadrupole_coupling_size_MHz": 4.63, "highest_NQR_line_MHz": 1.37}, "O6": {"Vzz_1e21_V_per_m2": -8.44, "asymmetry": 0.77, "isotope": "17O", "quadrupole_coupling_size_MHz": 5.22, "highest_NQR_line_MHz": 1.44}}}, "ground_state": {"method": "r²SCAN", "program": "dft", "energy_above_hull_meV_per_atom": 14, "magnetic_order": "none"}, "notes_on_the_results": {"notes": ["By Löwdin's projections, Ga's p orbital along the axis of Vzz holds 0.41 electrons, and the two across it 0.40 each on average. These counts move charge from anions to cations, so they compare only between sites with like neighbours, and to about 0.03 electron. In our tests an imbalance of under 0.2 electron followed the gradient poorly.", "Where the asymmetry is near 1, Vzz's sign and axis say little.", "The remaining notes are on the crystal's structure and ground state.", "The crystal's relaxation moved far from the starting structure."]}, "run_times": {"this_property": ["r²SCAN single point with electric field gradients (24 atoms, 160 k-points): 9 s on 16 vCPUs (AMD EPYC).", "r²SCAN single point (24 atoms, 160 k-points): 14 s on 16 vCPUs (AMD EPYC).", "Together these used 6.1 vCPU-minutes."]}}